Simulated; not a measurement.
{"material": "amorphous SiO₂/largely crystalline HfO₂ with an oxide layer of 75% Gd and 25% Ge", "family": "dipole layers between amorphous silica and largely crystalline hafnia", "design": {"dopant": "Ge", "codopant": "Gd", "share": 75}, "added_cations_1e14_per_cm2": {"Gd": 5.44, "Ge": 1.81}, "method": "Learned potentials made this structure. NEP89 quenched the two films, and PET-MAD relaxed them, and then, with every mass set to 25 u, melted the middle of the stack at 5000 K, held it at 3200 K for 4.5 ps, cooled it to 1400 K in 9 ps and then to 100 K, and relaxed it. r²SCAN in VASP at 420 eV (PAW, Γ point, dipole correction) then relaxed it for up to 12 steps, towards 0.12 eV/Å. Atoms tagged 0 stayed where the potentials put them, and those tagged 2 moved as one body. A threshold shift is the vacuum step of a blank, which is the same stack with a layer of HfO₂, less this stack's. The learned potential is poor for open 4f shells, so it melted Y in place of Gd, and only the DFT relaxation tells the two apart. There Gd is trivalent, with its 4f electrons held in the core, so their levels are left out of the gap. Our DFT code has no PAW file of Eu, Gd or Yb with 4f in the core, so VASP calculated these cells. The undoped ones are our DFT code's.", "check_against_measurements": "This method missed its check: for six elements, differences between mean shifts were 0.32 V off, where 0.25 was allowed and predicting no change gives 0.44. That supports a large change's direction, and not its size. The other quantities are unchecked. Measured with Gd alone, in other stacks: about −0.35 V from a cap of unknown dose, though +0.11 V without the gate's silicon overlayer (Caraveo-Frescas et al., Applied Physics Letters, 2012). No measured shift was compared for Ge.", "limits": "There is no silicon channel, gate metal or fixed charge, and the layer was put at the interface by hand. The potentials have no explicit long-range electrostatics. PET-MAD's energies favour large dipoles more than r²SCAN's do, so it probably exaggerates differences between layers. The slab's free faces can set its gap. The melt's height is fixed by an assumed volume for each oxide, which the added thickness mostly repeats.", "note": "This is one small glass. Its step scatters from glass to glass by 0.6 to 1.2 V, depending on the layer, so only the mean of many is a prediction. A state's shares are of its weight inside VASP's PAW spheres, and another division would give other shares.", "zero_of_the_shifts": "The blank only adds HfO₂ to HfO₂, which should shift nothing, yet its vacuum step lies 0.26 ± 0.05 V from that of the stack with no layer, for an unknown cause. So the zero of these shifts is unsure by about that much, and those from the blank were mostly more negative than the measured ones.", "threshold_shift_of_all_cells_V": {"mean": -0.382, "standard_error": 0.074, "cells": 127, "mean_from_the_stack_with_no_layer": -0.122}, "r2SCAN": {"vacuum_step_hafnia_less_silica_eV": -1.58, "slab_gap_eV": 4.408, "highest_filled_state_shares": {"Si": 0.0, "O": 0.92, "Hf": 0.04, "Gd": 0.04, "Ge": 0.0}, "lowest_empty_state_shares": {"Si": 0.0, "O": 0.14, "Hf": 0.84, "Gd": 0.02, "Ge": 0.0}, "threshold_shift_V": -0.261, "largest_force_left_eV_per_angstrom": 0.25, "dopants": {"Gd": {"effective_coordination_number": 5.5, "oxygen_bond_angstrom": 2.303, "share_of_its_oxygens_on_Si": 0.42, "share_of_its_oxygens_on_Hf": 0.5}, "Ge": {"effective_coordination_number": 4.4, "oxygen_bond_angstrom": 1.799, "share_of_its_oxygens_on_Si": 0.44, "share_of_its_oxygens_on_Hf": 0.22}}, "Si_O_Si_bridges": 39, "oxygens_on_one_Si": 18, "O_O_bonds": 0}, "structure_from_the_learned_potentials": {"cell_angstrom": [10.5, 10.5, 29.0], "elements": "Si O O O O Si Si O O O Si O Si O O Si Si O Si Si O O O O O O O Si O O Si O O O O O O O Si O Si Si O O Si O Si O O O O Si O O O O Si O O O Si O O Si O O Si O O Si Si Si O O O O Hf O O Hf Hf O O O O O Hf O O O O O Hf O O O Hf O O O O O O Hf O O Hf Hf Hf O O O O O Hf O O Hf Hf Hf O O Hf O O Hf O O O O Hf Hf O O Hf O Hf O Hf Hf O Hf Hf O Gd O Gd O O O O O Gd O O O Ge O Gd Gd O Gd Ge O O", "tags": "111110100100100011010101010011010011110010011010100100100001111001011011112111211211121112121122212211112122121221111112222221212122112222122222111111111111111111111", "positions_angstrom": [[5.2, 10.085, 16.608], [5.972, 6.509, 10.887], [1.197, 8.232, 11.06], [7.335, 4.661, 12.02], [8.747, 2.979, 10.605], [1.683, 9.349, 5.725], [9.154, 6.85, 9.459], [3.358, 4.165, 8.321], [4.925, 0.256, 5.483], [8.517, 8.187, 10.152], [9.61, 0.079, 5.91], [5.833, 0.377, 7.95], [4.868, 2.486, 10.65], [0.012, 7.313, 8.602], [5.95, 8.423, 5.154], [5.747, 9.278, 8.22], [7.847, 1.946, 9.746], [0.773, 9.368, 16.764], [7.364, 8.308, 5.998], [5.438, 3.51, 17.579], [2.105, 6.207, 7.569], [6.27, 2.338, 13.826], [8.967, 1.576, 5.732], [3.508, 1.385, 14.348], [4.511, 8.769, 7.274], [5.376, 8.747, 9.701], [7.072, 8.589, 7.581], [4.584, 9.181, 5.68], [8.012, 0.364, 10.023], [3.622, 7.51, 11.388], [1.116, 0.447, 8.03], [4.808, 4.039, 11.274], [8.209, 4.13, 6.422], [3.106, 8.949, 5.002], [9.821, 4.078, 12.694], [9.783, 7.874, 15.29], [6.287, 2.35, 9.939], [4.639, 1.629, 11.974], [8.014, 2.541, 6.654], [8.266, 6.064, 8.322], [5.85, 5.244, 11.877], [0.682, 6.831, 7.197], [0.907, 7.991, 6.119], [1.797, 0.252, 12.094], [4.753, 7.327, 10.217], [1.533, 2.036, 8.015], [8.37, 9.601, 11.011], [8.243, 2.182, 8.226], [1.94, 6.335, 12.874], [2.145, 10.183, 7.037], [6.48, 2.259, 6.246], [0.904, 9.842, 11.071], [10.131, 0.107, 7.467], [10.202, 5.732, 6.541], [6.47, 3.456, 16.3], [7.892, 6.78, 5.828], [8.597, 5.654, 6.772], [3.987, 2.076, 7.055], [8.492, 9.428, 5.59], [9.357, 5.687, 10.597], [0.796, 8.362, 15.501], [1.854, 5.697, 10.267], [9.865, 9.969, 11.545], [5.31, 1.259, 6.687], [0.48, 10.253, 5.031], [3.635, 2.082, 9.686], [3.064, 2.584, 8.254], [1.172, 10.416, 9.565], [4.038, 6.425, 9.113], [2.675, 5.5, 8.888], [2.049, 6.901, 11.396], [8.856, 4.375, 11.465], [7.212, 6.222, 15.743], [5.467, 5.074, 18.07], [2.027, 9.154, 22.184], [3.967, 5.867, 15.719], [7.372, 9.036, 18.818], [5.844, 7.579, 18.394], [9.026, 9.154, 22.182], [5.548, 6.658, 16.626], [2.031, 6.224, 19.822], [3.777, 8.828, 23.997], [3.862, 5.422, 20.383], [5.248, 8.578, 15.968], [0.358, 2.576, 20.086], [2.023, 1.181, 21.982], [2.615, 1.821, 16.259], [0.17, 5.142, 20.314], [0.006, 5.137, 15.697], [5.526, 3.902, 22.183], [9.166, 2.293, 18.248], [9.027, 3.906, 22.186], [5.7, 6.23, 19.894], [3.817, 2.512, 19.922], [3.776, 1.135, 23.937], [0.275, 6.387, 23.947], [3.778, 10.267, 22.466], [0.378, 7.588, 19.649], [7.277, 6.386, 23.942], [2.027, 3.906, 22.181], [8.582, 7.633, 17.977], [7.457, 7.818, 20.337], [3.58, 10.458, 20.24], [5.275, 1.112, 19.834], [0.279, 3.576, 23.996], [7.266, 0.206, 20.284], [5.526, 7.682, 23.573], [0.275, 10.269, 22.467], [2.058, 5.149, 16.196], [7.275, 3.576, 23.998], [8.99, 10.234, 18.366], [0.276, 8.83, 23.996], [9.024, 1.182, 21.986], [6.054, 2.48, 18.637], [9.102, 6.555, 19.807], [1.829, 7.126, 15.782], [2.981, 7.613, 18.891], [9.238, 1.094, 19.856], [0.003, 3.812, 18.516], [9.026, 7.682, 23.573], [9.028, 6.433, 21.988], [3.778, 6.386, 23.945], [5.526, 2.43, 23.572], [5.524, 1.181, 21.986], [0.276, 1.136, 23.939], [2.131, 1.596, 19.993], [7.274, 8.827, 23.997], [3.717, 0.158, 16.669], [5.524, 6.429, 21.989], [1.76, 4.997, 18.184], [9.026, 2.431, 23.572], [2.025, 7.683, 23.576], [1.715, 0.98, 18.097], [7.327, 5.224, 20.333], [0.277, 5.021, 22.473], [5.527, 9.152, 22.18], [3.777, 5.02, 22.471], [7.277, 1.135, 23.943], [9.024, 6.407, 16.392], [7.277, 5.018, 22.471], [2.025, 6.433, 21.992], [2.026, 2.431, 23.568], [7.278, 10.269, 22.469], [3.776, 3.577, 23.996], [0.076, 3.271, 14.452], [3.895, 9.495, 13.52], [3.463, 7.356, 13.976], [1.533, 9.006, 14.199], [7.263, 9.623, 12.176], [0.861, 2.942, 16.788], [6.279, 0.454, 15.64], [3.953, 3.164, 16.963], [4.258, 3.346, 13.557], [2.328, 3.719, 14.761], [9.18, 5.249, 18.158], [1.114, 1.073, 14.904], [2.378, 0.05, 13.753], [0.396, 10.49, 20.333], [5.694, 0.174, 13.207], [1.619, 9.214, 18.789], [5.777, 10.234, 18.149], [10.103, 0.831, 16.746], [7.045, 2.116, 15.355], [8.776, 1.968, 15.3], [5.052, 5.545, 13.248]]}, "structure_after_r2SCAN": {"cell_angstrom": [10.5, 10.5, 29.0], "elements": "Si O O O O Si Si O O O Si O Si O O Si Si O Si Si O O O O O O O Si O O Si O O O O O O O Si O Si Si O O Si O Si O O O O Si O O O O Si O O O Si O O Si O O Si O O Si Si Si O O O O Hf O O Hf Hf O O O O O Hf O O O O O Hf O O O Hf O O O O O O Hf O O Hf Hf Hf O O O O O Hf O O Hf Hf Hf O O Hf O O Hf O O O O Hf Hf O O Hf O Hf O Hf Hf O Hf Hf O Gd O Gd O O O O O Gd O O O Ge O Gd Gd O Gd Ge O O", "tags": "111110100100100011010101010011010011110010011010100100100001111001011011112111211211121112121122212211112122121221111112222221212122112222122222111111111111111111111", "positions_angstrom": [[5.56, 9.631, 16.605], [6.026, 6.427, 10.833], [1.279, 8.133, 11.036], [7.434, 4.586, 11.988], [8.846, 2.903, 10.597], [1.683, 9.349, 5.725], [9.189, 6.793, 9.468], [3.358, 4.165, 8.321], [4.925, 0.256, 5.483], [8.578, 8.124, 10.163], [9.61, 0.079, 5.91], [5.833, 0.377, 7.95], [4.919, 2.417, 10.66], [0.012, 7.313, 8.602], [5.95, 8.423, 5.154], [5.747, 9.278, 8.22], [7.915, 1.886, 9.752], [0.989, 8.888, 16.684], [7.364, 8.308, 5.998], [5.803, 3.013, 17.584], [2.105, 6.207, 7.569], [6.514, 2.059, 13.868], [8.967, 1.576, 5.732], [3.787, 1.052, 14.392], [4.511, 8.769, 7.274], [5.389, 8.718, 9.704], [7.072, 8.589, 7.581], [4.584, 9.181, 5.68], [8.115, 0.308, 10.021], [3.694, 7.386, 11.41], [1.116, 0.447, 8.03], [4.901, 3.964, 11.277], [8.209, 4.13, 6.422], [3.106, 8.949, 5.002], [9.922, 3.963, 12.699], [9.988, 7.328, 15.262], [6.353, 2.251, 9.986], [4.708, 1.563, 11.998], [8.014, 2.541, 6.654], [8.266, 6.064, 8.322], [5.952, 5.16, 11.829], [0.682, 6.831, 7.197], [0.907, 7.991, 6.119], [1.96, 0.045, 12.125], [4.797, 7.272, 10.204], [1.533, 2.036, 8.015], [8.49, 9.538, 10.997], [8.243, 2.182, 8.226], [2.039, 6.156, 12.868], [2.145, 10.183, 7.037], [6.48, 2.259, 6.246], [1.016, 9.745, 11.054], [10.131, 0.107, 7.467], [10.202, 5.732, 6.541], [6.914, 3.014, 16.377], [7.892, 6.78, 5.828], [8.597, 5.654, 6.772], [3.987, 2.076, 7.055], [8.492, 9.428, 5.59], [9.432, 5.607, 10.579], [0.982, 7.896, 15.41], [1.876, 5.633, 10.271], [9.984, 9.91, 11.535], [5.31, 1.259, 6.687], [0.48, 10.253, 5.031], [3.683, 2.072, 9.675], [3.064, 2.584, 8.254], [1.239, 10.383, 9.559], [4.047, 6.422, 9.087], [2.675, 5.5, 8.888], [2.11, 6.802, 11.423], [8.962, 4.291, 11.465], [7.435, 5.791, 15.839], [5.786, 4.572, 18.092], [2.461, 8.535, 22.175], [4.208, 5.384, 15.743], [7.772, 8.479, 18.851], [6.231, 7.062, 18.449], [9.46, 8.535, 22.173], [5.76, 6.199, 16.687], [2.453, 5.651, 19.809], [4.212, 8.209, 23.987], [4.278, 4.871, 20.388], [5.531, 8.113, 16.002], [0.789, 1.975, 20.09], [2.457, 0.562, 21.973], [2.953, 1.35, 16.303], [0.589, 4.548, 20.322], [0.245, 4.657, 15.69], [5.96, 3.283, 22.173], [9.518, 1.777, 18.33], [9.461, 3.287, 22.177], [6.126, 5.658, 19.901], [4.179, 1.898, 19.944], [4.21, 0.516, 23.928], [0.709, 5.768, 23.938], [4.212, 9.648, 22.457], [0.787, 6.986, 19.672], [7.711, 5.767, 23.933], [2.462, 3.286, 22.172], [9.009, 7.107, 18.016], [7.885, 7.233, 20.351], [4.028, 9.856, 20.228], [5.671, 0.54, 19.837], [0.713, 2.957, 23.986], [7.678, -0.392, 20.298], [5.96, 7.062, 23.563], [0.71, 9.65, 22.458], [2.28, 4.731, 16.184], [7.709, 2.957, 23.988], [9.39, 9.688, 18.393], [0.71, 8.21, 23.986], [9.458, 0.563, 21.976], [6.358, 1.949, 18.644], [9.516, 5.981, 19.821], [2.051, 6.695, 15.746], [3.35, 6.997, 18.77], [9.666, 0.506, 19.87], [0.382, 3.264, 18.562], [9.46, 7.063, 23.564], [9.462, 5.814, 21.979], [4.212, 5.766, 23.935], [5.96, 1.811, 23.563], [5.958, 0.562, 21.977], [0.71, 0.516, 23.93], [2.517, 0.95, 19.986], [7.709, 8.208, 23.988], [4.08, -0.282, 16.719], [5.958, 5.81, 21.98], [2.106, 4.48, 18.173], [9.461, 1.811, 23.562], [2.46, 7.064, 23.567], [2.046, 0.451, 18.07], [7.74, 4.632, 20.332], [0.711, 4.402, 22.464], [5.962, 8.533, 22.171], [4.211, 4.4, 22.462], [7.711, 0.516, 23.934], [9.272, 5.891, 16.426], [7.711, 4.399, 22.461], [2.459, 5.814, 21.982], [2.461, 1.812, 23.559], [7.712, 9.65, 22.46], [4.21, 2.958, 23.987], [0.314, 2.901, 14.319], [4.059, 9.187, 13.557], [3.694, 7.029, 13.983], [1.675, 8.631, 14.139], [7.404, 9.497, 12.167], [1.204, 2.471, 16.81], [6.567, 0.039, 15.602], [4.355, 2.668, 16.874], [4.526, 3.164, 13.687], [2.532, 3.407, 14.702], [9.577, 4.715, 18.172], [1.424, 0.667, 14.93], [2.555, -0.285, 13.77], [0.829, 9.888, 20.333], [5.781, -0.017, 13.144], [1.931, 8.614, 18.661], [6.215, 9.715, 18.121], [10.388, 0.391, 16.706], [7.344, 1.695, 15.339], [9.075, 1.559, 15.242], [5.22, 5.438, 13.242]]}, "run_times": ["melt and quench of 2 cells with the learned potential PET-MAD, 64 runs (165 atoms): 3,140 to 6,475 s each on 4 vCPUs (AMD EPYC, Intel Xeon).", "r²SCAN relaxation in VASP, 128 runs (165 atoms): 1,196 to 7,557 s each on 16 vCPUs (AMD EPYC, Intel Xeon).", "HSE06 single point in VASP, 4 runs (165 atoms): 1,632 to 2,377 s each on 16 vCPUs (AMD EPYC)."]}